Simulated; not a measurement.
{"formula": "NaTlO", "space_group": "Pmmn", "property": "effective masses", "method": {"name": "r²SCAN+rVV10 without spin–orbit coupling or phonons, as the bare bands' conductivity masses, averaged over each edge's carriers at 300 K", "program": "The DFT code and BoltzTraP2 26.3.1", "known_error": "In our tests against HSE06 with spin–orbit coupling, r²SCAN's mean masses were 8% off for the electrons of 12 semiconductors and 13% off for the holes of nine, which were mostly too light."}, "notes": ["The layers lie in the ab plane.", "A carrier's mass is the harmonic mean over directions.", "The distance to the next band is the least at one k-point, among the states within 0.1 eV of the edge.", "Spin–orbit coupling on its heavy atoms can change the masses markedly.", "Coordinates of k are in the reciprocal axes of the conventional cell."], "caution": "The crystal's structure or ground state is in some doubt; see the notes after the results.", "values": {"electron_mass_mₑ": 0.64, "electron_masses_by_direction_mₑ": {"along b": 0.35, "along a": 0.8, "along c": 1.7}, "electron_mass_within_layers_mₑ": 0.48, "electron_density_of_states_mass_mₑ": 1.3, "effective_density_of_conduction_states_at_300_K_per_cm3": 3.7e+19, "conduction_bottom_at": "near k = (0, 0.28, 0.5)", "distance_to_the_next_conduction_band_eV": 0.0, "hole_mass_mₑ": 0.76, "hole_masses_by_direction_mₑ": {"along c": 0.45, "along b": 0.75, "along a": 2.5}, "hole_mass_within_layers_mₑ": 1.2, "hole_density_of_states_mass_mₑ": 1.6, "effective_density_of_valence_states_at_300_K_per_cm3": 5.1e+19, "valence_top_at": "near k = (0.12, 0, 0)", "distance_to_the_next_valence_band_eV": 1.54}, "structure": {"origin_choice": 2, "cell": {"a": 3.442, "b": 4.519, "c": 7.488}, "sites": [["Na", "2a", 0.25, 0.25, 0.0671], ["Tl", "2a", 0.25, 0.25, 0.6394], ["O", "2b", 0.25, 0.75, 0.1445]], "relaxed_in": "r²SCAN+rVV10", "starting_structure": "a calculated one from the Open Quantum Materials Database"}, "ground_state": {"method": "r²SCAN+rVV10", "program": "dft", "energy_above_hull_meV_per_atom": 28, "magnetic_order": "none"}, "notes_on_the_results": {"notes": ["The remaining notes are on the crystal's structure and ground state.", "The crystal lies 28 meV per atom above another structure of this formula, one built by analogy with a form of KTlO, in space group C2/m.", "At its size, the gap in r²SCAN+rVV10 is typically 20 to 40% too narrow, by our tests, and can be under half the real one."]}, "run_times": {"this_property": ["r²SCAN+rVV10 single point with band energies, 3 runs (6 atoms, 180 k-points): from 7 s (bands at 2 k-points) to 14 s (bands at 113 k-points) on 4 vCPUs (Intel Xeon), summing to 31 s.", "r²SCAN+rVV10 single point with band energies, 4 runs (6 atoms, 180 k-points): from 5 s (bands at 252 k-points) to 9 s (bands at 320 k-points) on 16 vCPUs (Intel Xeon), summing to 30 s.", "BoltzTraP2, band interpolation and Boltzmann transport (6 atoms, 3 bands, 699 irreducible k-points): 30 s on 4 vCPUs (Intel Xeon).", "Together these used 12 vCPU-minutes."]}}